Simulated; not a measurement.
{"formula": "RbHg2InCl8", "space_group": "P-1", "property": "electric field gradients and quadrupole couplings", "method": {"name": "r²SCAN+rVV10", "program": "dft", "known_error": "These runs use's own PAW data, which differ from the ground state's."}, "notes": ["The gradients are for atoms at rest. Vzz is the tensor's principal value of largest size. A coupling is the size of eQVzz/h, for the isotope's tabulated quadrupole moment Q (Stone, IAEA, INDC(NDS)-0833, 2021). A site's number counts its element's sites in the structure's order.", "Spin–orbit coupling is left out, which can move the gradients at and beside Hg and In. In our tests it moved some heavy elements' by next to nothing, and Bi's in Bi₂Se₃ by over half.", "We haven't compared a gradient at Hg with measurement, so the known error doesn't cover it.", "The remaining notes are on the crystal's structure and ground state.", "The gap of a halide in r²SCAN+rVV10 is typically 25 to 35% too narrow, by our tests."], "caution": "Some of these results are doubtful; see the notes after them.", "values": {"sites": {"Rb": {"Vzz_1e21_V_per_m2": -5.89, "asymmetry": 0.28, "isotope": "87Rb", "quadrupole_coupling_size_MHz": 19.0, "highest_NQR_line_MHz": 9.64}, "Hg": {"Vzz_1e21_V_per_m2": -45.8, "asymmetry": 0.32, "Vzz_axis": "towards a neighbouring Cl", "isotope": "201Hg", "quadrupole_coupling_size_MHz": 428, "highest_NQR_line_MHz": 218}, "In": {"Vzz_1e21_V_per_m2": 12.6, "asymmetry": 0.83, "isotope": "115In", "quadrupole_coupling_size_MHz": 235, "highest_NQR_line_MHz": 36.9}, "Cl1": {"Vzz_1e21_V_per_m2": 10.3, "asymmetry": 0.6, "isotope": "35Cl", "quadrupole_coupling_size_MHz": 20.4, "highest_NQR_line_MHz": 10.8}, "Cl2": {"Vzz_1e21_V_per_m2": 16.1, "asymmetry": 0.05, "isotope": "35Cl", "quadrupole_coupling_size_MHz": 31.8, "highest_NQR_line_MHz": 15.9}, "Cl3": {"Vzz_1e21_V_per_m2": 19.8, "asymmetry": 0.72, "isotope": "35Cl", "quadrupole_coupling_size_MHz": 39.1, "highest_NQR_line_MHz": 21.2}, "Cl4": {"Vzz_1e21_V_per_m2": 20.3, "asymmetry": 0.23, "isotope": "35Cl", "quadrupole_coupling_size_MHz": 40.1, "highest_NQR_line_MHz": 20.2}}}, "structure": {"cell": {"a": 6.348, "b": 6.634, "c": 8.82, "alpha": 67.5, "beta": 81.29, "gamma": 85.46}, "sites": [["Rb", "1a", 0, 0, 0], ["Hg", "2i", 0.4685, 0.4494, 0.2426], ["In", "1b", 0, 0, 0.5], ["Cl", "2i", 0.0928, 0.6932, 0.7616], ["Cl", "2i", 0.2104, 0.8154, 0.3337], ["Cl", "2i", 0.3269, 0.2147, 0.5102], ["Cl", "2i", 0.4475, 0.2468, 1.0056]], "relaxed_in": "r²SCAN+rVV10", "starting_structure": "a calculated one from the Alexandria database"}, "ground_state": {"method": "r²SCAN+rVV10", "program": "dft", "energy_above_hull_meV_per_atom": 58, "magnetic_order": "none"}, "notes_on_the_results": {"notes": ["Where the asymmetry is near 1, Vzz's sign and axis say little."]}, "run_times": {"this_property": ["r²SCAN+rVV10 single point with electric field gradients (12 atoms, 120 k-points): 60 s on 4 vCPUs (Intel Xeon)."]}}